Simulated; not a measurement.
{"formula": "Ta3Au2", "space_group": "I4/mmm", "property": "Mössbauer parameters", "of": {"nucleus": "197Au"}, "method": {"name": "r²SCAN", "program": "dft", "known_error": "Those of linear gold(I) were 11 to 38% too small, and those of square-planar gold(III) up to 1.9 mm/s off, most of all where the measured one is near zero."}, "notes": ["Spin–orbit coupling is left out, which can move the gradients at and beside Ta and Au. In our tests it moved some heavy elements' by next to nothing, and Bi's in Bi₂Se₃ by over half.", "The line was fitted to shifts from −1.47 to +2.45 mm/s, so one outside that range may be further off."], "values": {"sites": {"Au": {"isomer_shift_mm_per_s": null, "quadrupole_splitting_mm_per_s": -1.23, "Vzz_1e21_V_per_m2": -11.6, "asymmetry": 0, "Vzz_axis": "along c (towards a neighbouring Ta)"}}}, "structure": {"cell": {"a": 3.38, "c": 15.369}, "sites": [["Ta", "2a", 0, 0, 0], ["Ta", "4e", 0, 0, 0.3983], ["Au", "4e", 0, 0, 0.1992]], "relaxed_in": "r²SCAN", "starting_structure": "a calculated one from the Open Quantum Materials Database"}, "ground_state": {"method": "r²SCAN", "program": "dft", "energy_above_hull_meV_per_atom": 0, "magnetic_order": "none"}, "notes_on_the_results": {"notes": ["The parameters are for atoms at rest. Velocities are for the γ ray of 77.3 keV. The splitting has the sign of eQVzz, for the ground level's tabulated quadrupole moment Q of +547 mb (Stone, IAEA, INDC(NDS)-0833, 2021).", "At Au the isomer shift comes out as +3.83 mm/s.", "By Löwdin's projections in the DFT code, Au's d orbitals hold 9.54 electrons, and dxy + dx²−y² − (dxz + dyz)/2 − dz² is +0.04, with z along the axis of Vzz. These counts move charge from anions to cations, so they compare only between sites with like neighbours, and to about 0.03 electron. A positive imbalance makes Vzz more positive, but uneven p orbitals, which aren't counted, often outweigh it.", "The isomer shift is against a source in Pt, from the density at the nucleus by a straight line that is fitted to the measured shifts of 12 sites. It misses those by nearly a fifth of their range, so the shift isn't given as a value."]}, "run_times": {"this_property": ["r²SCAN single point with electric field gradients (5 atoms, 4,608 k-points): 2.4 min on 4 vCPUs (Intel Xeon).", "r²SCAN single point with electric field gradients on a coarser k-mesh as a check (5 atoms, 2,352 k-points): 38 s on 4 vCPUs (Intel Xeon).", "r²SCAN single point (5 atoms, 1,125 k-points): 8 s on 4 vCPUs (AMD EPYC).", "Together these used 13 vCPU-minutes."]}}